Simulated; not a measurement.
{"formula": "CuMnOSe", "space_group": "P4/nmm", "property": "band gap and magnetic moments under pressure", "method": {"name": "r²SCAN, from cells of slightly less and more volume with the shape and atoms relaxed, at 0 K", "program": "dft", "known_error": "In our tests of r²SCAN on nine mostly stiff crystals without moments, the gap's dE/d ln V was on average 1.0 eV from the measured one and its dE/dP 7 meV per GPa, though a soft crystal's error per GPa can be many times that, and those tests say nothing of a magnet's slopes."}, "notes": ["The remaining notes are on the crystal's structure and ground state.", "r²SCAN can choose the wrong magnetic order, or give one to a crystal that really has none."], "caution": "Some of these results are doubtful; see the notes after them.", "values": {"gap_slope_with_pressure_meV_per_GPa": null, "gap_slope_with_log_volume_eV": null, "least_direct_gap_slope_with_log_volume_eV": null, "log_moment_slope_with_log_volume": 0.06, "hydrostatic_bulk_modulus_GPa": 27.7}, "structure": {"origin_choice": 2, "cell": {"a": 3.805, "c": 9.525}, "sites": [["Cu", "2c", 0.25, 0.25, 0.0268], ["Mn", "2c", 0.25, 0.25, 0.6172], ["O", "2a", 0.75, 0.25, 0], ["Se", "2c", 0.25, 0.25, 0.3435]], "relaxed_in": "r²SCAN", "starting_structure": "a calculated one from the Open Quantum Materials Database"}, "ground_state": {"method": "r²SCAN", "program": "dft", "energy_above_hull_meV_per_atom": 424, "band_gap_eV": 0.06, "magnetic_order": "antiferromagnetic"}, "notes_on_the_results": {"notes": ["With 1% less and more volume (steps of 0.01 in ln V), and the shape and atoms relaxed, in the same magnetic order, the pressure changes by +0.29 and −0.26 GPa, which is a bulk modulus of 27.7 GPa. Each 1% of volume changes a by 0.05% and c by 0.89%.", "The r²SCAN gap changes by −13 meV when squeezed and by +7 meV when stretched. Those make no single slope. The squeezed side alone gives a dE/d ln V of 1.31 eV and the stretched side 0.65, and neither counts as a result.", "The least direct gap changes by −13 meV when squeezed and by +6 meV when stretched. Those make no single slope. The squeezed side alone gives a dE/d ln V of 1.32 eV and the stretched side 0.64, and neither counts as a result.", "The integral of the spin density's size, which is 1.37 μB per atom, changes by −0.07% when squeezed and by +0.05% when stretched, so d ln m/d ln V is 0.06.", "The remaining notes are on the crystal's structure and ground state.", "In its magnetic order, a distortion strains the crystal by up to 0.3%, which is averaged out in the structure that is given.", "Without a U, the gap in r²SCAN of a compound with moments on an open d shell can be several times too narrow."]}, "run_times": {"this_property": ["r²SCAN relaxation in a fixed cell, 6 runs (16 atoms, 150 k-points, spin-polarised): from 17 s (1 step) to 39 s (4 steps) on 16 vCPUs (Intel Xeon), summing to 2.8 min.", "r²SCAN single point with band energies, 3 runs (16 atoms, 150 k-points, spin-polarised): from 31 s (bands at 167 k-points) to 50 s (bands at 169 k-points) on 16 vCPUs (Intel Xeon), summing to 2.0 min.", "Together these used 77 vCPU-minutes."]}}